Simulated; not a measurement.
{"formula": "HfS3", "space_group": "P2_1/m", "property": "point defect", "of": {"defect": "Se on S's site", "site": ["S", "2e", 0.6233, 0.25, 0.8301]}, "method": {"name": "r²SCAN+rVV10 supercell at one k-point, searched from several starting structures in PBEsol, corrected for its size, and set against HSE06's band edges", "program": "VASP 6.6.1, with our DFT code for the band edges and the permittivity, and pydefect 0.10.1 for the correction", "known_error": "This sort of defect wasn't checked systematically, but donors' levels deeper than 0.1 eV were 0.4 eV from measured ones on average, and anion vacancies' 0.6 eV; formation energies were 0.5 eV off for Schottky and Frenkel pairs, nearly all in halides, and a like calculation of neutral oxygen vacancies was 0.8 eV off."}, "notes": ["The remaining notes are on the crystal's structure and ground state.", "The gap in r²SCAN+rVV10 is typically 20 to 30% too narrow, by our tests."], "caution": "Some of these results are doubtful; see the notes after them.", "structure": {"cell": {"a": 5.104, "b": 3.596, "c": 8.987, "beta": 97.43}, "sites": [["Hf", "2e", 0.2149, 0.25, 0.3453], ["S", "2e", 0.0302, 0.25, 0.8277], ["S", "2e", 0.6233, 0.25, 0.8301], ["S", "2e", 0.7377, 0.25, 0.4466]], "relaxed_in": "r²SCAN+rVV10", "starting_structure": "a calculated one from the Materials Project"}, "values": {"host_band_gap_eV": 1.97, "stable_charges": [0], "transition_levels": [], "formation_energy_with_fermi_level_at_valence_band_top_eV": {"+1": 0.39, "0": 0.14, "-1": 2.18, "-2": 4.44}, "formation_energy_with_fermi_level_in_mid_gap_eV": 0.14, "growth_for_these_energies": {"favours_the_defect": "most", "chemical_potentials_from_elements_at_0_K_eV": {"Se": 0.0, "S": -0.15}, "in_equilibrium_with": ["elemental Se", "solid HfS₂ from the Materials Project"]}}, "ground_state": {"method": "r²SCAN+rVV10", "program": "our DFT code", "energy_above_hull_meV_per_atom": 0, "magnetic_order": "none"}, "notes_on_the_results": {"notes": ["Charges from +2 to −2 were calculated, in a supercell of 48 atoms whose images lie 9.7 Å apart. There, at one k-point, VASP relaxed 15 defect structures with PBEsol, and then, with r²SCAN+rVV10, the best at each charge that the defect held. A relaxation stops, often at its first step in the second functional, once it is predicted to gain under 4 meV more in the first or 8 meV in the second, and that gain is counted. One that runs out of steps may have up to 50 meV left. The size correction (after Kumagai and Oba) uses a static permittivity of 5.8 to 14.6 by axis. Of three sites it is on the one that is lowest at a charge of 0, by 0.01 and 0.21 eV in PBEsol. Its other charges were started only there, and on another site its levels may differ.", "Aligned by the mean electrostatic potential, HSE06's valence-band top lies 0.34 eV below r²SCAN+rVV10's, and its conduction-band bottom 0.20 eV above r²SCAN+rVV10's, whose gap is 1.43 eV with the supercell's settings. These values leave out spin–orbit coupling, which hardly changes the ground state's gap. Unless it is said below, a deep level stays put while those edges move, so its depth changes by that edge's shift.", "The defect is neutral at every Fermi level, with no level in the gap. No positive state was found to be stable in the gap (though the crossing (+1/0) lies only 0.26 eV inside the valence band). No negative state was found to be stable in the gap (though the crossing (0/−1) lies only 0.08 eV inside the conduction band).", "At a charge of 0, it has 1 S at 2.21 Å, where S had 1 S at 2.08 Å.", "At a charge of +1, where it isn't stable, the last carriers may be the band's own, which only so small a cell holds near the defect. An electron that might trap itself beside it wasn't sought. Only the nearest neighbours are listed, so longer bonds may be left out."]}, "run_times": {"this_property": ["Our DFT code, r²SCAN single point, 2 runs (8 atoms): 3 s (60 k-points) and 7 s (252 k-points) on 4 vCPUs (AMD EPYC).", "Our DFT code, r²SCAN single point with band energies, 4 runs (8 atoms): from 4 s (60 k-points, bands at 11 k-points) to 10 s (120 k-points, bands at 4 k-points) on 4 vCPUs, summing to 27 s.", "Our DFT code, HSE06 single point with band energies (8 atoms, 96 k-points, bands at 4 k-points): 96 s on 16 vCPUs (Intel Xeon).", "Our DFT code, r²SCAN DFPT Γ-point phonons, permittivity and Born charges with their ground state (8 atoms, 96 k-points, 640-point k-mesh for the field's response in a reduced basis): 3.9 min on 16 vCPUs (AMD EPYC).", "pydefect, finite-size charge corrections, 15 runs: 2 s each on 4 vCPUs (Intel Xeon), summing to 30 s.", "Its runs, timed or not, include those on the perfect crystal, and any on an element, but not those behind its hull of competing phases."]}}